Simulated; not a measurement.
{"formula": "LaAlSe2", "space_group": "Pm", "property": "refractive index and optical absorption", "method": {"name": "r²SCAN by independent particles, moved to HSE06's gap, without excitons, local fields, phonons or spin–orbit coupling", "program": "dft", "known_error": "In our tests on 54 crystals with direct gaps over 1.2 eV, it missed the refractive index measured below the gap by 3% on average, while Abbe numbers were about a quarter too high, and absorption near the edge was often only half the measured."}, "notes": ["r²SCAN misplaces the f levels of La, so the transitions from or to them are unreliable.", "Coordinates of k are in the reciprocal axes of the conventional cell."], "caution": "The crystal's structure or ground state is in some doubt; see the notes after the results.", "structure": {"cell": {"a": 4.287, "b": 4.168, "c": 5.939, "beta": 109.66}, "sites": [["La", "1a", 0, 0, 0], ["Al", "1b", 0.3596, 0.5, 0.424], ["Se", "1a", 0.7109, 0, 0.421], ["Se", "1b", 0.4332, 0.5, 0.8499]], "relaxed_in": "r²SCAN", "starting_structure": "a calculated one from the Alexandria database"}, "values": {"refractive_index_at_long_wavelengths": 3.38, "electronic_permittivity": 11.4, "refractive_index_at_589_nm": 4.27, "refractive_index_at_589_nm_by_polarisation": {"along b": 4.06, "along a": 4.42, "perpendicular to the ab plane": 4.54}, "birefringence_at_long_wavelengths": 0.513, "birefringence_at_589_nm": 0.48, "abbe_number": null, "onset_of_direct_absorption_at_1_per_μm_eV": 1.33, "onset_above_band_gap_eV": 0.7, "onset_of_direct_absorption_at_10_per_μm_eV": 1.61, "direct_absorption_at_589_nm_per_μm": 34, "efficiency_of_an_ideal_solar_cell_0.5_μm_thick_by_direct_absorption_percent": 11.2}, "ground_state": {"method": "r²SCAN", "program": "dft", "energy_above_hull_meV_per_atom": 120, "magnetic_order": "none"}, "notes_on_the_results": {"notes": ["Every transition is moved up by 0.15 eV, which makes the least direct gap 1.32 eV, as in HSE06. The band gap in HSE06 is 0.63 eV, and without phonons nothing is absorbed between the two.", "The transition across r²SCAN's least direct gap, at a point near k = (0.44, 0, −0.28), is allowed: its Kane energy 2|p|²/m is 1.80 eV, as a mean over polarisations. Another strong transition lies only 0.14 eV higher, and isn't counted.", "The polarisations' onsets lie close together: their spread, from where one reaches 1 per μm to where all do, is 0.01 eV.", "Up to 8 eV, the mean ε₂, smoothed by 0.1 eV, has peaks of 16 at 2.3 eV and 12 at 4.9 eV.", "Light of 589 nm lies above the direct gap, so the index there is the real part of a complex one, which we haven't tested and which can change fast with the wavelength. The mean index doesn't rise from 656 nm to 486, where it is 4.28 and 2.68, so it has no Abbe number.", "Sunlight (AM1.5G) offers 61.3 mA/cm² above the band gap of 0.63 eV, of which a film 500 nm thick on a mirror, with no reflection at its front, absorbs 35.1 by direct transitions. With only the radiative loss of a perfect absorber with that gap, a film's efficiency would be 11.2%. With so indirect a gap a real film also absorbs with a phonon's help, as silicon does, and could be far more efficient.", "The onsets share the error of HSE06's gap. In our tests on 27 semiconductors to which it gave under 1 eV, HSE06 missed the measured gap by 0.2 eV on average.", "The remaining notes are on the crystal's structure and ground state.", "In r²SCAN, a gap as narrow as this crystal's is often half the real one, or less."]}, "run_times": {"this_property": ["HSE06 single point with band energies (4 atoms, 160 k-points, bands at 10 k-points): 17 s on 16 vCPUs (AMD EPYC).", "r²SCAN single point with independent-particle optics (4 atoms, 336 k-points, 168-point k-mesh for the optics, 54 bands, k·p interpolation between the k-points): 33 s on 4 vCPUs (AMD EPYC).", "r²SCAN single point with independent-particle optics (4 atoms, 336 k-points, 1 k-point for the optics, 19 empty bands): 18 s on 4 vCPUs (AMD EPYC).", "Together these used 7.9 vCPU-minutes."]}}